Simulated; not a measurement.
{"formula": "NaCuMgF6", "space_group": "P312", "property": "refractive index and optical absorption", "method": {"name": "r²SCAN by independent particles, moved to HSE06's gap, without excitons, local fields, phonons or spin–orbit coupling", "program": "dft", "known_error": "We have no test on magnets, and in our tests on 54 other crystals with direct gaps over 1.2 eV, it missed the refractive index measured below the gap by 3% on average."}, "notes": ["In a magnet one shift for all transitions is crude, and those within an ion's own shell, which colour many such crystals, are missing.", "The onsets share the error of HSE06's gap. In our tests on 44 magnetic insulators of 3d metals, HSE06 missed the measured gap, mostly an edge of absorption, by 0.7 eV on average, and was usually too wide.", "The remaining notes are on the crystal's structure and ground state.", "r²SCAN can choose the wrong magnetic order, or give one to a crystal that really has none."], "caution": "The crystal's structure or ground state is in some doubt; see the notes after the results.", "values": {"refractive_index_at_long_wavelengths": 1.51, "electronic_permittivity": 2.27, "refractive_index_at_589_nm": 1.53, "refractive_index_at_589_nm_by_polarisation": {"across c": 1.55, "along c": 1.5}, "birefringence_at_long_wavelengths": 0.047, "birefringence_at_589_nm": 0.054, "abbe_number": 24, "onset_of_direct_absorption_at_1_per_μm_eV": 4.29, "onset_above_band_gap_eV": 0.02, "onset_of_direct_absorption_at_10_per_μm_eV": 4.74, "direct_absorption_at_589_nm_per_μm": 0, "efficiency_of_an_ideal_solar_cell_0.5_μm_thick_by_direct_absorption_percent": 0.0}, "structure": {"cell": {"a": 5.11, "c": 4.858}, "sites": [["Na", "1a", 0, 0, 0], ["Cu", "1d", "1/3", "2/3", 0.5], ["Mg", "1f", "2/3", "1/3", 0.5], ["F", "6l", 0.0133, 0.3692, 0.2853]], "relaxed_in": "r²SCAN", "starting_structure": "a calculated one from the Alexandria database"}, "ground_state": {"method": "r²SCAN", "program": "dft", "energy_above_hull_meV_per_atom": 0, "magnetic_order": "antiferromagnetic"}, "notes_on_the_results": {"notes": ["Every transition is moved up by 2.02 eV, which makes the least direct gap 4.28 eV, as in HSE06. That is also its band gap, to within 0.02 eV.", "The transition across r²SCAN's least direct gap is forbidden or nearly so: its Kane energy 2|p|²/m is under 0.01 eV. No transition at that point up to 3.0 eV higher has a mean Kane energy of 1 eV.", "Up to 11 eV, the mean ε₂, smoothed by 0.1 eV, has peaks of 2.5 at 5.5 eV, 1.1 at 6.4 eV and 4.2 at 6.8 eV.", "The remaining notes are on the crystal's structure and ground state.", "Without a U, the gap in r²SCAN of a compound with moments on an open d shell can be several times too narrow."]}, "run_times": {"this_property": ["HSE06 single point with band energies (18 atoms, 48 k-points, bands at 5 k-points, spin-polarised): 2.1 min on 16 vCPUs (Intel Xeon).", "r²SCAN single point with independent-particle optics (18 atoms, 256 k-points, 130 bands, k·p interpolation between the k-points, spin-polarised): 73 s on 16 vCPUs (Intel Xeon).", "r²SCAN single point with independent-particle optics (18 atoms, 256 k-points, 1 k-point for the optics, 26 empty bands, spin-polarised): 15 s on 16 vCPUs (AMD EPYC).", "Together these used 58 vCPU-minutes."]}}